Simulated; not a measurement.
{"formula": "CaNi2B2", "space_group": "C2/c", "property": "orbital make-up of the electronic states", "method": {"name": "r²SCAN, with Löwdin's projections of the states", "program": "our DFT code", "known_error": "In our tests on 61 crystals, our DFT code and VASP agreed within 0.05 eV on a centre and 1 point on a share nine times in ten, but another choice of orbitals often changes a share by 10 to 60% of itself, and typically moves a centre by 0.1 eV, or by 0.3 for an early metal's d and 0.7 for a metal's p."}, "notes": ["Our DFT code projects the states on free atoms' orbitals, made orthogonal by Löwdin's method, and our own script averages over energy, so counts and shares are approximate.", "A shell's centre is the mean energy of the middle 80% of its filled states, over all its element's atoms, and its marks are the means around their 10% and 90% points. Its count includes its share of the bonds, so a formally empty shell has one too.", "Energies are from the Fermi level, and states are counted down to −12 eV, or −17 for B 2p. A shell may have gaps between its marks, so its centre is a mean and needn't be a level. Weight in a distant band can pull a mark far out, and the centre too.", "Densities of states are of both spins, and are converged to about 5%, except beside narrow peaks and in dips. Those at the Fermi level are averaged over about 0.1 eV, so beside a steep edge they take in its tail.", "The rest of the states lies in shells that aren't named, such as most elements' outer s, or in no orbital, as between the atoms. Most metals' empty p shells aren't projected on, so their neighbours' counts and shares take in part of that weight.", "The empty d shell of Ca is projected on for the shares, and not for the counts.", "The d shell of Ca is wide enough to take in part of the neighbours' states, so its weight at the Fermi level can be too high."], "structure": {"cell": {"a": 8.419, "b": 5.31, "c": 6.795, "beta": 127.11}, "sites": [["Ca", "4e", 0, 0.123, 0.25], ["Ni", "8f", 0.1239, 0.4076, 0.7024], ["B", "8f", 0.1731, 0.3302, 0.0269]], "relaxed_in": "r²SCAN", "starting_structure": "a calculated one, made by putting other elements into a structure from the Materials Project or the Crystallography Open Database and relaxing it with the learned potential PET-OMat"}, "values": {"filled_shells": {"Ni 3d": {"electrons_per_atom": 8.8, "centre_eV": -2.39, "lower_mark_eV": -4.3, "upper_mark_eV": -1.1}, "B 2p": {"electrons_per_atom": 2.9, "centre_eV": -3.76, "lower_mark_eV": -7.2, "upper_mark_eV": -0.8}}, "states_at_the_fermi_level_per_eV_per_atom": 0.21, "mean_states_per_eV_per_atom_in_ranges_from_the_fermi_level": {"−1.5 to 0 eV": 0.65, "−0.3 to 0 eV": 0.29, "0 to 0.3 eV": 0.21, "0 to 1.5 eV": 0.31}, "shares_at_the_fermi_level_percent": {"Ni 3d": 41, "B 2p": 34, "Ca 3d": 13, "the rest": 12}, "states_at_the_fermi_level_per_eV_per_atom_of_its_element": {"Ca 3d": 0.13, "Ni 3d": 0.22, "B 2p": 0.18}}, "ground_state": {"method": "r²SCAN", "program": "our DFT code", "energy_above_hull_meV_per_atom": 0, "magnetic_order": "none"}, "notes_on_the_results": {"notes": ["Within 1.5 eV of the Fermi level the density of states, per eV and atom and averaged over about 0.1 eV, is highest (1.31) at −1.40 eV. Within 1.5 eV of the Fermi level it is lowest (0.19) at +0.05 eV."]}, "run_times": {"this_property": ["Our DFT code, r²SCAN single point with density of states, 2 runs (10 atoms, 9×9×9 k-mesh, 16×16×16 k-mesh for the density of states): 38 to 48 s each on 16 vCPUs (AMD EPYC).", "Of these, the runs added for the analysis of the shells (methods run: r²SCAN) used 13 vCPU-minutes.", "Of these, the runs added for the analysis of the Fermi level (methods run: r²SCAN) used 10 vCPU-minutes.", "A calculation may also rest on runs that weren't added for it."]}}